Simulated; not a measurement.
{"formula": "Y2UPuO8", "space_group": "Pmmm", "property": "refractive index and optical absorption", "method": {"name": "r²SCAN by independent particles, moved to HSE06's gap, without excitons, local fields, phonons or spin–orbit coupling", "program": "dft", "known_error": "In our test on PbTe, whose gap spin–orbit coupling nearly closes, this method falsely made it a solar cell of 28% efficiency."}, "notes": ["Spin–orbit coupling, which is left out, splits a partly filled f shell, and may change the gap and this spectrum markedly.", "The onsets share the error of HSE06's gap. We have no test on such magnets, and in our tests on four magnetic dioxides of actinides HSE06 missed the measured gap by 0.3 eV on average.", "Coordinates of k are in the reciprocal axes of the conventional cell.", "The remaining notes are on the crystal's structure and ground state.", "A partly filled 5f shell has several states in r²SCAN, and a calculation can end in one that is up to 0.1 eV per atom above the lowest, with another gap and another ranking of the magnetic orders.", "r²SCAN puts the filled 5f levels of plutonium too high and the empty ones too low, so the real gap may be much wider than r²SCAN's, as it was by 1.5 to 2 eV in our tests of three dioxides.", "With spin–orbit coupling a gap in r²SCAN is usually too narrow, so it needn't be nearer the real one than the gap without.", "r²SCAN can choose the wrong magnetic order, or give one to a crystal that really has none."], "caution": "Some of these results are doubtful; see the notes after them.", "structure": {"cell": {"a": 3.784, "b": 5.337, "c": 7.503}, "sites": [["Y", "2q", 0, 0, 0.2513], ["U", "1f", 0.5, 0.5, 0], ["Pu", "1h", 0.5, 0.5, 0.5], ["O", "2m", 0, 0.2678, 0], ["O", "2n", 0, 0.2539, 0.5], ["O", "4v", 0.5, 0.2613, 0.2334]], "relaxed_in": "r²SCAN", "starting_structure": "a calculated one from the Alexandria database"}, "values": {"refractive_index_at_long_wavelengths": 2.26, "electronic_permittivity": 5.1, "refractive_index_at_589_nm": 2.35, "refractive_index_at_589_nm_by_polarisation": {"along a": 2.38, "along b": 2.24, "along c": 2.44}, "birefringence_at_long_wavelengths": 0.145, "birefringence_at_589_nm": 0.204, "abbe_number": null, "onset_of_direct_absorption_at_1_per_μm_eV": 2.86, "onset_above_band_gap_eV": 0.47, "onset_of_direct_absorption_at_10_per_μm_eV": 3.36, "direct_absorption_at_589_nm_per_μm": 0, "efficiency_of_an_ideal_solar_cell_0.5_μm_thick_by_direct_absorption_percent": 4.3}, "ground_state": {"method": "r²SCAN", "program": "dft", "energy_above_hull_meV_per_atom": 11, "magnetic_order": "ferromagnetic", "kind_of_order_is_decided_in_this_method": false}, "notes_on_the_results": {"notes": ["Spin–orbit coupling takes much of r²SCAN's gap, so this spectrum, which lacks it, may be far from the real one.", "Every transition is moved up by 1.92 eV, which makes the least direct gap 2.66 eV, as in HSE06. The band gap in HSE06 is 2.39 eV, and without phonons nothing is absorbed between the two.", "The transition across r²SCAN's least direct gap, at the zone-boundary point k = (0.5, 0, 0.5), is forbidden or nearly so: its Kane energy 2|p|²/m is under 0.01 eV. The first transition at that point whose mean Kane energy is 1 eV or more lies 2.53 eV higher.", "Some polarisation reaches 1 per μm at 2.84 eV, and at 3.38 eV all of them do, a spread of 0.54 eV. By axis, it is first reached at 2.84 eV along a, 3.38 eV along b and 3.12 eV along c. In between, the strongest absorption falls back to 0.90 per μm, at 3.09 eV.", "Up to 10 eV, the mean ε₂, smoothed by 0.1 eV, has peaks of 2.7 at 3.7 eV, 6.0 at 5.3 eV, 4.0 at 7.4 eV and 3.6 at 9.7 eV.", "The mean index rises by 0.0912 from 656 to 486 nm, for an Abbe number of 14.9, which doesn't count, since the crystal absorbs at or near those wavelengths.", "Sunlight (AM1.5G) offers 7.6 mA/cm² above the band gap of 2.39 eV, of which a film 500 nm thick on a mirror, with no reflection at its front, absorbs 2.2 by direct transitions. With only the radiative loss of a perfect absorber with that gap, a film's efficiency would be 4.3%. That is as uncertain as the absorption near the edge.", "The shift exceeds the gap that it corrects, so the strength of the absorption near the edge is uncertain. Where that absorption is strong, the index is uncertain too, even at long wavelengths. In a magnet one shift for all transitions is crude, and those within an ion's own shell, which colour many such crystals, are missing. With uranium and Pu, spin–orbit coupling could lower the edge by anything from almost nothing to about 1.2 eV, and no value from this spectrum is corrected for that. If p, d or f levels of uranium and Pu form a band edge, spin–orbit coupling mixes them, which can brighten a weak or forbidden transition, though not one that parity forbids, and can shrink the spread between polarisations. r²SCAN misplaces the f levels of uranium and Pu, so the transitions from or to them are unreliable.", "The remaining notes are on the crystal's structure and ground state.", "The crystal's relaxation began in space group P2/m with 12 atoms in the primitive cell, and ended within 0.03 Å of the higher symmetry of space group Pmmm.", "The ground state's moments on plutonium are the spins alone, without the orbital moments that spin–orbit coupling brings. The real moments on plutonium, and their order, may be quite different, or they may vanish.", "The magnetic order is undecided, since the lowest states are too close to rank with confidence."]}, "run_times": {"this_property": ["HSE06 single point, 2 runs (12 atoms, 64 k-points, spin-polarised): 52 s to 4.5 min each on 16 vCPUs (Intel Xeon).", "PBEsol+U single point, 2 runs (12 atoms, 16 k-points, spin-polarised): 15 to 23 s each on 4 vCPUs (Intel Xeon).", "PBEsol+U search for the lowest filling of the orbitals (12 atoms, 16 k-points, spin-polarised, light settings): 2.6 min on 4 vCPUs (Intel Xeon).", "r²SCAN single point with independent-particle optics, 2 runs (12 atoms, 240 k-points, spin-polarised): 95 s (1 k-point for the optics, 50 empty bands) and 26 min (69 empty bands, k·p interpolation between the k-points) on 4 vCPUs (Intel Xeon).", "Together these used 3.5 vCPU-hours."]}}